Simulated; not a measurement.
{"formula": "MgCdSeS", "space_group": "P3m1", "property": "spontaneous polarisation and its reversal", "method": {"name": "r²SCAN+rVV10, by the Berry phase along a path from a relaxed non-polar structure, at 0 K", "program": "The DFT code, with our own scripts for that structure, the path, the branch and the barrier", "known_error": "In our tests on 22 ferroelectric phases, the polarisation at 0 K was typically 28% from the one measured at finite temperature and usually too high, by half or more in all five with barriers under 5 meV per atom. At worst it was 6.6 times the measured one in SrBi₂Ta₂O₉ and 3.5 times in Sn₂P₂S₆, or 1.9 and 2.3 times other published values, which we took up only after seeing those misses. No measurement tests the barrier or the field."}, "notes": ["The polarisation is the change from the reference, a non-polar structure halfway to the reversed crystal, on the one branch that the Berry phase follows over 6 points of a path from there to the crystal, which are interpolated and not relaxed. It is the charge that this route carries, and one that moves other atoms, or turns whole molecules, can give another size or the opposite sign.", "The reference was relaxed with its symmetry held, and is given with its own axes, origin and order of sites.", "The shifts of the crystal's sites run from the reference to the crystal, and are measured from the mean of the S atoms.", "The reference is the top of the path. Another route could be easier.", "The ideal field comes from the path's steepest slope of the energy against the polarisation, with the whole crystal turning over at once. Real crystals switch at far lower fields, by moving the walls between domains, if they don't break down first.", "Beside a near reference, a far one is taken for the top of the polar well only where a firm path with a low barrier leads to it.", "The remaining notes are on the crystal's structure and ground state.", "The gap in r²SCAN+rVV10 is typically 20 to 30% too narrow, by our tests."], "caution": "Some of these results are doubtful; see the notes after them.", "structure": {"cell": {"a": 4.158, "c": 6.79}, "sites": [["Mg", "1a", 0, 0, 0], ["Cd", "1b", "1/3", "2/3", 0.4708], ["Se", "1a", 0, 0, 0.6208], ["S", "1b", "1/3", "2/3", 0.0972]], "relaxed_in": "r²SCAN+rVV10", "starting_structure": "a calculated one from the Open Quantum Materials Database"}, "values": {"spontaneous_polarisation_μC_per_cm2": 51.5, "switching_barrier_upper_bound_meV_per_atom": 85.7, "polar_well_depth_upper_bound_meV_per_atom": 85.7, "ideal_switching_field_upper_bound_MV_per_cm": 28.5, "its_components_along_the_axes_μC_per_cm2": {"c": -51.5}, "quanta_between_branches_μC_per_cm2": {"c": 107}, "shifts_along_the_polarisation_Å": {"Mg": 0.66, "Cd": 0.86, "Se": -0.16, "S": 0.0}, "reference_band_gap_eV": 1.17, "reference_energy_above_the_crystal_meV_per_atom": 85.7, "reference_structure": {"space_group": "P-6m2", "cell": {"a": 4.458, "c": 5.651}, "sites": [["Mg", "1a", 0, 0, 0], ["Cd", "1d", "1/3", "2/3", 0.5], ["Se", "1b", 0, 0, 0.5], ["S", "1c", "1/3", "2/3", 0]]}}, "ground_state": {"method": "r²SCAN+rVV10", "program": "dft", "energy_above_hull_meV_per_atom": 64, "magnetic_order": "none"}, "notes_on_the_results": {"notes": ["The path has a gap at every point that was calculated.", "The search went on to far references, which take a large shear, or a shift of over 1.2 Å for some atom or 0.56 Å as a root mean square. Their paths' values are printed only for comparison, since a real crystal may well not switch by so long a route.", "A far one, in space group P4/mmm, lies 46.2 meV per atom above the crystal. It gives no firm polarisation, since it has no gap, or one under 0.15 eV, in r²SCAN+rVV10 (whose gaps are usually too narrow). Followed across the little gap that is left, its path gives a polarisation of 51.5 μC/cm² along −c and a barrier of at most 148 meV per atom, which are too unsure to be given as values."]}, "run_times": {"this_property": ["r²SCAN+rVV10 relaxation, 4 runs (4 atoms): from 7 s (100 k-points, 4 steps) to 11 s (216 k-points, 4 steps) on 4 vCPUs (AMD EPYC), summing to 37 s.", "r²SCAN+rVV10 single point, 2 runs (4 atoms): 7 s (490 k-points) and 9 s (567 k-points) on 4 vCPUs (AMD EPYC).", "r²SCAN+rVV10 single point with band energies, 4 runs (4 atoms): from 4 s (100 k-points, bands at 6 k-points) to 8 s (256 k-points, bands at 159 k-points) on 4 vCPUs (AMD EPYC), summing to 25 s.", "r²SCAN+rVV10 single point with Berry-phase polarisation, 14 runs (4 atoms): from 22 s to 68 s (both of those: 1,152 k-points) on 4 vCPUs (AMD EPYC), summing to 9.5 min.", "r²SCAN+rVV10 single point with Berry-phase polarisation, 2 runs (4 atoms, 1,152 k-points): 16 to 20 s each on 16 vCPUs (AMD EPYC).", "Together these used 53 vCPU-minutes."]}}